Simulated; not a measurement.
{"formula": "Zn5SeS4", "space_group": "I-4m2", "property": "point defect", "of": {"defect": "F on Se's site"}, "method": {"name": "DD-RSH-CAM supercell at one k-point, with the atoms held where r²SCAN left them after a search in PBEsol, and corrected for its size", "program": "VASP 6.6.1, with our DFT code for the band gap and the permittivities, and pydefect 0.10.1 for the correction", "known_error": "Seventeen donors' levels were 0.19 eV from measured ones on average, but the six deeper than 0.1 eV were 0.4 off and the worst 1.7."}, "notes": ["Charges from +1 to −1 were calculated, in a supercell of 90 atoms whose images lie 11.6 Å apart. There, at one mean-value k-point, away from Γ, VASP relaxed twelve defect structures with PBEsol, and then, with r²SCAN, the best at each charge that the defect held. A relaxation stops, often at its first step in the second functional, once it is predicted to gain under 4 meV more in the first or 8 meV in the second, and that gain is counted. One that runs out of steps may have up to 50 meV left. The size correction (after Kumagai and Oba) uses a static permittivity of 8.7.", "VASP then ran DD-RSH-CAM on four of the defect's structures and on the perfect cell, with the atoms held. Those are the states that were stable in r²SCAN or might become so, and the hybrid hasn't tested any other charge. The valence-band top is the perfect cell's highest level, moved by r²SCAN's step from its k-point to the true top, and the gap of 3.7 eV is DD-RSH-CAM's by our DFT code. DD-RSH-CAM's share of exact exchange falls from 100% at short range to 18% at long range, which is the inverse of the crystal's electronic permittivity, and is half way between at 0.4 Å.", "Only the nearest neighbours are listed, so longer bonds may be left out.", "The remaining notes are on the crystal's structure and ground state.", "The gap in r²SCAN is typically 20 to 30% too narrow, by our tests."], "values": {"host_band_gap_eV": 3.71, "stable_charges": [1, -1], "transition_levels": [{"charges": "+1/-1", "above_valence_band_eV": 2.7, "below_conduction_band_eV": 1.01}]}, "structure": {"cell": {"a": 3.851, "c": 27.201}, "sites": [["Zn", "2a", 0, 0, 0], ["Zn", "4e", 0, 0, 0.1957], ["Zn", "4e", 0, 0, 0.4022], ["Se", "2c", 0, 0.5, 0.25], ["S", "4f", 0, 0.5, 0.0489], ["S", "4f", 0, 0.5, 0.6468]], "relaxed_in": "r²SCAN", "starting_structure": "a calculated one from the Materials Project"}, "ground_state": {"method": "r²SCAN", "program": "our DFT code", "energy_above_hull_meV_per_atom": 6, "magnetic_order": "none"}, "notes_on_the_results": {"notes": ["As the Fermi level rises through the gap, the defect's charge goes from +1 to −1. (+1/−1) lies 2.70 eV above the valence-band top and 1.01 eV below the conduction-band bottom. It takes more than one electron at once (negative U), and there the charge 0 lies 0.21 eV higher.", "Counting from the valence-band top, the study from r²SCAN's energies, in HSE06's gap of 3.0 eV, has (+1/−1) at 2.15 eV. That puts (+1/−1) 0.90 eV below HSE06's conduction-band bottom.", "At a charge of +1, it has 2 Zn at 2.02 Å, where Se had 4 Zn at 2.43 Å (of which 2 Zn are now 3.23 Å away), and lies 0.6 Å off the site. At a charge of −1, it has 2 Zn at 1.97 Å, where Se had 4 Zn at 2.43 Å (of which 2 Zn are now 2.89 Å away), and lies 1.2 Å off the site, and 2 Zn atoms have moved 0.7 Å towards the defect's site."]}, "run_times": {"this_property": ["Our DFT code, r²SCAN DFPT permittivity and Born charges with their ground state (10 atoms, 81 k-points, further k-points of its own for the field's response): 19 s on 16 vCPUs (AMD EPYC).", "Our DFT code, RPA@r²SCAN dielectric matrix at one q-point with its ground state (10 atoms, 9 k-points, 841 empty bands, 150 eV screening cutoff): 36 s on 16 vCPUs (AMD EPYC).", "Our DFT code, DD-RSH-CAM single point (10 atoms, 49 k-points): 44 s on 16 vCPUs (AMD EPYC).", "Our DFT code, r²SCAN single point (10 atoms, 49 k-points): 9 s on 4 vCPUs (AMD EPYC).", "Our DFT code, HSE06 single point (10 atoms, 49 k-points): 41 s on 16 vCPUs (AMD EPYC).", "Our DFT code, r²SCAN single point with band energies (10 atoms, 144 k-points, bands at 4 k-points): 14 s on 4 vCPUs (AMD EPYC).", "Our DFT code, r²SCAN DFPT Γ-point phonons, permittivity and Born charges with their ground state (10 atoms, 81 k-points, further k-points of its own for the field's response): 33 s on 16 vCPUs (AMD EPYC).", "pydefect, finite-size charge corrections, 19 runs: 2 to 7 s each on 4 vCPUs, summing to 57 s.", "Its runs, timed or not, include those on the perfect crystal, and the semilocal search for the defect's structures."]}}